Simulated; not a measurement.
{"material": "amorphous B₀.₈Hf₀.₂O₁.₃₇N₀.₁₅ on monolayer WSe₂", "family": "amorphous insulators on monolayer channels", "design": {"channel": "WSe2", "host": "B", "guest": "Hf", "share": 0.2, "nitrogen": 0.1}, "what": "one cell of amorphous B₀.₈Hf₀.₂O₁.₃₇N₀.₁₅", "formula": "Hf10B40N8O68", "method": "Quenched from the melt with the learned potential PET-MAD, which also gave the vibrations, and relaxed with its cell in r²SCAN (our DFT code). The gap with vibrations is from one snapshot, so its difference from the gap at rest is noisy. A gap is at Γ. It passes over one filled level for every 20 anions, and up to as many empty ones that are spread over fewer than ten atoms. The optical permittivity is from r²SCAN in VASP.", "check_against_measurements": {"summary": "This method failed its check, against 20 barriers for holes by photoemission on MoS₂ and WS₂ of one or more layers. A change of insulator was 1.31 eV off (root mean square), where 0.5 was allowed and predicting no change gives 1.28. The values were 1.0 eV off, and the worst, one each of TiO₂ and ZnO, 2.5 eV. Three changes of channel on silica were 0.95 eV off, against 0.57. Six conduction edges by internal photoemission were from 0.4 eV too low to 1.4 eV too high. These figures are from before hydrogen was tethered to the anions in the melt. The channel's gap, which the barrier for electrons subtracts, is unchecked, as are the density, the permittivity and the bonds.", "properties": {}}, "caveats": ["By our own rule, a cell is partly crystallised if its cations' strongest Bragg peak is over half a perfect crystal's. Glassy ones have 0.15 to 0.4 of it, and some lie between.", "The hybrid's gaps of these glasses can miss those of real films by about 2 eV either way. Silica's is 9.9 eV against a measured 8.9 (Afanas'ev and Stesmans, 2000)."], "quench_ps": 13.8, "partly_crystallised": false, "density_g_cm3": 3.297, "optical_permittivity_zz": 2.518, "gap_ev": {"r2scan": 5.268, "hse06": 6.346, "dielectric_dependent_pbe0": 8.536, "dielectric_dependent_pbe0_with_vibrations": 8.111}, "cations": {"B": {"anions_around": 3.025, "median_bond_angstrom": 1.38}, "Hf": {"anions_around": 5.9, "median_bond_angstrom": 2.089}}, "largest_force_left_ev_angstrom": 0.043, "structure_from_learned_potential": {"lattice_angstrom": [[12.039, 0.0, 0.0], [0.0, 12.039, 0.0], [0.0, 0.0, 12.039]], "sites_fractional": [["O", 0.1119, 0.8716, 0.8412], ["O", 0.9836, 0.3175, 0.468], ["Hf", 0.2741, 0.4568, 0.2828], ["O", 0.6488, 0.2008, 0.0913], ["B", 0.625, 0.5797, 0.1892], ["Hf", 0.1507, 0.9892, 0.7341], ["O", 0.0218, 0.0598, 0.4518], ["B", 0.0774, 0.6963, 0.5694], ["B", 0.3102, 0.9754, 0.5759], ["O", 0.3594, 0.938, 0.4776], ["O", 0.8286, 0.4078, 0.5366], ["O", 0.7742, 0.2294, 0.7288], ["B", 0.4225, 0.5577, 0.1296], ["B", 0.5946, 0.2468, 0.336], ["O", 0.9252, 0.7232, 0.9618], ["B", 0.076, 0.1581, 0.047], ["O", 0.1015, 0.2323, 0.3302], ["Hf", 0.6944, 0.4873, 0.5707], ["N", 0.6608, 0.7808, 0.5182], ["B", 0.9652, 0.0275, 0.543], ["O", 0.6305, 0.4738, 0.2284], ["O", 0.9798, 0.2108, 0.0165], ["O", 0.8183, 0.5787, 0.8927], ["B", 0.7819, 0.5009, 0.8181], ["O", 0.2086, 0.7008, 0.8007], ["O", 0.3482, 0.3349, 0.3598], ["B", 0.2937, 0.8822, 0.4051], ["O", 0.0145, 0.7217, 0.4709], ["O", 0.1672, 0.2539, 0.5069], ["O", 0.1699, 0.739, 0.9804], ["O", 0.0237, 0.9942, 0.6357], ["B", 0.1158, 0.7881, 0.0721], ["B", 0.7005, 0.8686, 0.442], ["O", 0.6899, 0.1366, 0.572], ["O", 0.1896, 0.9272, 0.3772], ["O", 0.9669, 0.8286, 0.2879], ["B", 0.8296, 0.6891, 0.9088], ["B", 0.536, 0.726, 0.08], ["O", 0.5178, 0.0091, 0.9978], ["O", 0.005, 0.6279, 0.6233], ["N", 0.3069, 0.775, 0.361], ["O", 0.0307, 0.8608, 0.052], ["B", 0.5128, 0.3355, 0.6224], ["O", 0.2606, 0.0818, 0.5643], ["B", 0.1957, 0.3965, 0.8424], ["O", 0.8682, 0.9124, 0.9537], ["O", 0.6858, 0.9567, 0.9105], ["O", 0.3232, 0.6043, 0.0979], ["B", 0.9205, 0.2702, 0.0951], ["O", 0.3995, 0.2106, 0.0746], ["B", 0.8559, 0.8206, 0.2922], ["O", 0.3904, 0.4644, 0.9366], ["B", 0.5637, 0.7402, 0.5741], ["O", 0.3832, 0.5778, 0.3534], ["B", 0.635, 0.4548, 0.3402], ["B", 0.0918, 0.3101, 0.4295], ["O", 0.469, 0.7894, 0.6021], ["O", 0.1482, 0.1212, 0.968], ["O", 0.7955, 0.8289, 0.1931], ["O", 0.183, 0.7273, 0.577], ["O", 0.9711, 0.2944, 0.1952], ["N", 0.2045, 0.1485, 0.7758], ["O", 0.2104, 0.3004, 0.9159], ["B", 0.5731, 0.9471, 0.9233], ["B", 0.0777, 0.5162, 0.3933], ["N", 0.6838, 0.9872, 0.4345], ["O", 0.7495, 0.7681, 0.8844], ["B", 0.7292, 0.2442, 0.0271], ["Hf", 0.1785, 0.0999, 0.4135], ["O", 0.1796, 0.493, 0.895], ["N", 0.9745, 0.5205, 0.4494], ["O", 0.619, 0.3477, 0.3795], ["Hf", 0.3006, 0.6021, 0.9306], ["Hf", 0.1124, 0.7701, 0.3304], ["O", 0.5182, 0.8718, 0.8548], ["B", 0.9416, 0.8335, 0.9886], ["B", 0.3539, 0.678, 0.3612], ["B", 0.7642, 0.7273, 0.4801], ["N", 0.288, 0.9151, 0.6717], ["O", 0.4247, 0.2709, 0.638], ["O", 0.5669, 0.6229, 0.5962], ["O", 0.8511, 0.0257, 0.5488], ["Hf", 0.522, 0.1107, 0.1252], ["O", 0.7131, 0.6508, 0.2031], ["O", 0.102, 0.1488, 0.1578], ["B", 0.0577, 0.2294, 0.226], ["B", 0.7461, 0.0518, 0.5188], ["O", 0.654, 0.5348, 0.4146], ["B", 0.9281, 0.4142, 0.4848], ["B", 0.7665, 0.8786, 0.914], ["O", 0.723, 0.5268, 0.7274], ["O", 0.1378, 0.4161, 0.391], ["O", 0.8146, 0.2999, 0.0791], ["Hf", 0.2592, 0.2478, 0.6474], ["O", 0.6255, 0.7939, 0.0996], ["N", 0.5265, 0.6192, 0.1324], ["O", 0.4145, 0.4492, 0.1677], ["O", 0.3181, 0.1419, 0.3274], ["O", 0.4085, 0.7082, 0.8279], ["O", 0.6673, 0.1631, 0.348], ["O", 0.4563, 0.7571, 0.0052], ["O", 0.8218, 0.6407, 0.5261], ["B", 0.9432, 0.6227, 0.5161], ["B", 0.1878, 0.1878, 0.8834], ["B", 0.4646, 0.7821, 0.893], ["O", 0.4928, 0.2219, 0.2845], ["B", 0.7111, 0.7591, 0.1677], ["O", 0.6261, 0.3109, 0.6324], ["O", 0.5118, 0.4463, 0.59], ["O", 0.8088, 0.3918, 0.8437], ["O", 0.2108, 0.3789, 0.1556], ["N", 0.791, 0.8047, 0.3922], ["O", 0.5772, 0.0137, 0.2546], ["O", 0.7241, 0.23, 0.9147], ["B", 0.4729, 0.5549, 0.6081], ["B", 0.7008, 0.2199, 0.6452], ["O", 0.1397, 0.5939, 0.3354], ["O", 0.207, 0.3775, 0.7327], ["B", 0.7698, 0.2874, 0.8285], ["B", 0.6384, 0.0494, 0.3415], ["B", 0.3823, 0.233, 0.3252], ["B", 0.1569, 0.7735, 0.8692], ["Hf", 0.3222, 0.7426, 0.6724], ["Hf", 0.3317, 0.3528, 0.0466], ["O", 0.1521, 0.7631, 0.1728], ["O", 0.3707, 0.5837, 0.6302]]}, "structure_after_r2scan": {"lattice_angstrom": [[11.694, -0.429, 0.076], [-0.429, 11.894, -0.018], [0.076, -0.018, 12.393]], "sites_fractional": [["O", 0.1181, 0.8672, 0.8514], ["O", 0.9569, 0.3054, 0.4606], ["Hf", 0.263, 0.4463, 0.2644], ["O", 0.6548, 0.2072, 0.096], ["B", 0.6302, 0.5792, 0.1953], ["Hf", 0.141, 0.9788, 0.7342], ["O", 0.9975, 0.0282, 0.4617], ["B", 0.0815, 0.6972, 0.5719], ["B", 0.305, 0.9805, 0.5828], ["O", 0.3574, 0.9382, 0.4913], ["O", 0.8154, 0.407, 0.5418], ["O", 0.7488, 0.2343, 0.7326], ["B", 0.4257, 0.5444, 0.1293], ["B", 0.5807, 0.2462, 0.3385], ["O", 0.9462, 0.734, 0.97], ["B", 0.0693, 0.1567, 0.0438], ["O", 0.0698, 0.2063, 0.3283], ["Hf", 0.6924, 0.503, 0.5732], ["N", 0.6772, 0.7942, 0.5214], ["B", 0.9442, 0.0064, 0.5581], ["O", 0.6315, 0.4752, 0.2396], ["O", 0.9815, 0.2188, 0.0115], ["O", 0.8377, 0.593, 0.8802], ["B", 0.7867, 0.5161, 0.8099], ["O", 0.2278, 0.7084, 0.813], ["O", 0.3314, 0.3258, 0.3424], ["B", 0.293, 0.8765, 0.4194], ["O", 0.0304, 0.7158, 0.4684], ["O", 0.143, 0.2449, 0.4985], ["O", 0.1947, 0.7478, 0.9878], ["O", 0.0061, 0.9678, 0.6424], ["B", 0.1472, 0.8001, 0.0782], ["B", 0.7151, 0.8802, 0.4412], ["O", 0.6804, 0.1496, 0.5659], ["O", 0.1874, 0.914, 0.3872], ["O", 0.9725, 0.7951, 0.2737], ["B", 0.8513, 0.7022, 0.9091], ["B", 0.5486, 0.7127, 0.0738], ["O", 0.5325, 0.9991, 0.0099], ["O", 0.0008, 0.6223, 0.6164], ["N", 0.3118, 0.7687, 0.3784], ["O", 0.0626, 0.8716, 0.0624], ["B", 0.4974, 0.3431, 0.621], ["O", 0.2393, 0.076, 0.5644], ["B", 0.197, 0.3967, 0.8344], ["O", 0.9016, 0.9266, 0.9669], ["O", 0.7141, 0.9676, 0.9327], ["O", 0.3231, 0.5876, 0.1033], ["B", 0.9194, 0.2754, 0.0868], ["O", 0.4023, 0.2002, 0.0719], ["B", 0.8635, 0.8198, 0.289], ["O", 0.4004, 0.4652, 0.9424], ["B", 0.5766, 0.7566, 0.5811], ["O", 0.3773, 0.5721, 0.3405], ["B", 0.6221, 0.4569, 0.3486], ["B", 0.0665, 0.2938, 0.419], ["O", 0.4882, 0.8112, 0.6153], ["O", 0.1455, 0.1237, 0.9678], ["O", 0.7999, 0.8454, 0.1979], ["O", 0.1844, 0.7413, 0.5964], ["O", 0.9572, 0.2819, 0.1919], ["N", 0.1789, 0.1464, 0.7711], ["O", 0.2151, 0.301, 0.9038], ["B", 0.5974, 0.9459, 0.9387], ["B", 0.0681, 0.5025, 0.3799], ["N", 0.6909, 0.9973, 0.4317], ["O", 0.7742, 0.7824, 0.8895], ["B", 0.7248, 0.2602, 0.0216], ["Hf", 0.1547, 0.0847, 0.4169], ["O", 0.1891, 0.495, 0.8852], ["N", 0.9702, 0.5124, 0.4455], ["O", 0.5927, 0.3492, 0.3854], ["Hf", 0.3164, 0.6028, 0.9357], ["Hf", 0.1218, 0.7564, 0.3205], ["O", 0.5476, 0.8685, 0.8653], ["B", 0.9719, 0.8455, 0.9973], ["B", 0.3533, 0.6712, 0.3639], ["B", 0.7754, 0.7381, 0.4776], ["N", 0.2952, 0.9286, 0.683], ["O", 0.4025, 0.275, 0.6303], ["O", 0.5692, 0.6376, 0.5992], ["O", 0.8315, 0.0278, 0.5778], ["Hf", 0.5247, 0.1068, 0.13], ["O", 0.7205, 0.6585, 0.2072], ["O", 0.0819, 0.135, 0.1521], ["B", 0.0366, 0.2103, 0.2224], ["B", 0.7376, 0.0609, 0.5251], ["O", 0.6411, 0.5384, 0.4216], ["B", 0.9136, 0.4061, 0.483], ["B", 0.7953, 0.892, 0.9272], ["O", 0.7244, 0.5443, 0.7253], ["O", 0.1181, 0.3991, 0.3708], ["O", 0.8221, 0.32, 0.0575], ["Hf", 0.233, 0.2457, 0.6393], ["O", 0.6386, 0.7897, 0.0909], ["N", 0.5338, 0.6105, 0.1331], ["O", 0.4158, 0.434, 0.1637], ["O", 0.2956, 0.1271, 0.3246], ["O", 0.4325, 0.7001, 0.8168], ["O", 0.6621, 0.1737, 0.3496], ["O", 0.4718, 0.7284, 0.9924], ["O", 0.8243, 0.6443, 0.516], ["B", 0.9481, 0.6182, 0.5083], ["B", 0.1771, 0.1873, 0.8771], ["B", 0.4904, 0.7703, 0.8867], ["O", 0.4802, 0.2092, 0.2841], ["B", 0.7198, 0.766, 0.1663], ["O", 0.6107, 0.3184, 0.631], ["O", 0.5019, 0.4579, 0.5995], ["O", 0.8015, 0.4048, 0.8326], ["O", 0.2039, 0.3595, 0.1407], ["N", 0.8053, 0.8177, 0.3914], ["O", 0.5852, 0.013, 0.2545], ["O", 0.6984, 0.2498, 0.9146], ["B", 0.4677, 0.5687, 0.6053], ["B", 0.6846, 0.2293, 0.6431], ["O", 0.1335, 0.5803, 0.3173], ["O", 0.1945, 0.3755, 0.7271], ["B", 0.7503, 0.2998, 0.8253], ["B", 0.6427, 0.0556, 0.3413], ["B", 0.3644, 0.2222, 0.3173], ["B", 0.174, 0.7773, 0.8798], ["Hf", 0.3335, 0.7558, 0.679], ["Hf", 0.334, 0.3391, 0.0403], ["O", 0.1882, 0.7792, 0.1748], ["O", 0.3632, 0.6001, 0.6126]]}, "run_times": ["r²SCAN and HSE06 on the channel in our DFT code, 2 runs (3 to 12 atoms): 24 to 45 s each on 16 vCPUs (AMD EPYC, Intel Xeon).", "melt, quench and vibrations of the glass with PET-MAD, 6 runs (126 atoms): 2,631 to 3,437 s each on 4 vCPUs (AMD EPYC).", "r²SCAN relaxation of the glass in our DFT code, 6 runs (126 atoms): 269 to 983 s each on 16 vCPUs (AMD EPYC, Intel Xeon).", "levels of the glass in our DFT code, once with HSE06 and twice with dielectric-dependent PBE0, 6 runs (126 atoms): 377 to 813 s each on 16 vCPUs (AMD EPYC, Intel Xeon).", "melt and quench of the film with PET-MAD, 16 runs (163 atoms): 1,675 to 3,183 s each on 4 vCPUs (AMD EPYC, Intel Xeon).", "relaxation of the sheet on the film with PET-MAD and D3, 16 runs (199 atoms): 659 to 969 s each on 4 vCPUs (AMD EPYC).", "r²SCAN+rVV10 relaxation of the stack in our DFT code, 15 runs (199 atoms): 101 to 188 s each on 16 vCPUs (AMD EPYC).", "r²SCAN+rVV10 relaxation of the stack in our DFT code, with no result as it stopped with an error, 2 runs: 272 to 285 s each on 16 vCPUs (AMD EPYC)."]}